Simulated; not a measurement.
{"material": "amorphous Y₆₈Hf₃₂ oxide", "family": "amorphous high-κ oxides", "design": {"base": "Y", "second": "Hf", "second_percent": 32, "third": null, "third_percent": 0, "fourth": null, "fourth_percent": 0, "nitrogen": 0}, "nominal_atomic_percent": {"Hf": 12.03, "O": 62.41, "Y": 25.56}, "method": "One cell of this glass, which learned potentials quenched from the melt and DFT then relaxed. One cell's values scatter about the glass's. Springs kept the hot anions from pairing. So fast a quench leaves more disorder than a real glass has, and the composition may really crystallise or unmix. VASP then calculated the cells in r²SCAN+rVV10 at one k-point, without spin. A cell counts as relaxed if no force is over 0.15 eV/Å. A learned potential proposes how the ions follow a strain or a field, and directions in which it slides are pinned. That can leave one cell's modulus a fifth too high. The moduli are Voigt's averages, an upper bound. Neighbours are counted within 1.32 times the cation's usual distance to its three nearest anions, and their means are over the cations. The mean bond length averages each kind of bond's median. The formation energy is from the elements' crystals and molecules, whose runs had their own cutoff and k-meshes, with no correction. The electrons' responses are plain r²SCAN's. The spectrum is of independent electrons on a finer mesh, with the empty bands raised by HSE06's shift. Tauc's line is fitted where α is 30,000 to 200,000 per cm, and no gap is given where it ends well below the cells' lowest transitions. The index is at 633 nm, from ε∞ in a finite field, with that spectrum's dispersion.", "check_against_measurements": {"summary": "Against measurements on dense films and bulk glasses of oxides and oxynitrides, this method's mean error, and its root-mean-square error in a change, were: density 1% low and 5% (45 cases); Young's modulus 18% low and 21% (29 cases); index 1% high and 3% (34 cases); dielectric constant κ 3% low and 37% (76 cases); Tauc gap 13% low and 23% (31 cases, and 1 with no value). Over amorphous materials of all sorts, they were 1% high and 2% for 50 bond lengths, and 1% high and 13% for 53 coordination numbers. No formation energy or thermal conductivity was compared.", "properties": {"density": {"bar": "met", "least_change_taken_as_resolved": "12%"}, "Young's modulus": {"bar": "missed, with an error in a change of 21% (23% among films), against a bar of 11% and 64% for predicting no change", "least_change_taken_as_resolved": "26%"}, "refractive index": {"bar": "missed, with an error in a change of 4.1% among films, against a bar of 3.5% and 19% for predicting no change", "least_change_taken_as_resolved": "7%"}, "dielectric constant κ": {"bar": "missed, with an error in a change of 37% (45% among films), against a bar of 15% and 90% for predicting no change", "least_change_taken_as_resolved": "57%"}, "Tauc gap": {"bar": "missed, with an error in a change of 23%, against a bar of 9% and 39% for predicting no change", "least_change_taken_as_resolved": "26%"}, "mean bond length": {"bar": "missed, with an error in a change of 2.7% among films, against a bar of 2% and 22% for predicting no change", "least_change_taken_as_resolved": "4%"}, "mean coordination number": {"bar": "missed, with an error in a change of 13% (15% among films), against a bar of 10% and 69% for predicting no change", "least_change_taken_as_resolved": "17%"}}}, "atoms_in_the_cell": {"Hf": 12, "O": 63, "Y": 26}, "density_g_per_cm3": 6.51, "youngs_modulus_gpa": 135.086, "mean_coordination": 6.289, "mean_bond_length_angstrom": 2.24, "formation_energy_ev_per_atom": -3.819, "static_dielectric_constant": 18.824, "refractive_index": 2.014, "tauc_gap_ev": 5.286, "bulk_modulus_gpa": 108.479, "shear_modulus_gpa": 52.259, "electronic_dielectric_constant": 3.942, "hse06_gap_between_levels_at_gamma_ev": 5.069, "failures": [], "structure_from_the_learned_potential": {"cubic_cell_side_angstrom": 11.176, "positions_angstrom": {"Hf": [[1.851, 9.633, 10.683], [8.554, 10.25, 2.674], [7.193, 5.29, 6.798], [10.896, 0.049, 4.959], [3.805, 0.38, 1.256], [0.857, 8.486, 2.618], [10.344, 2.598, 7.025], [7.278, 8.187, 8.399], [0.511, 3.215, 10.275], [7.838, 3.031, 9.097], [2.145, 4.757, 7.779], [2.165, 1.449, 7.883]], "O": [[5.814, 10.985, 1.258], [7.546, 0.846, 3.088], [2.811, 9.055, 6.838], [6.277, 0.704, 6.318], [5.91, 6.952, 7.05], [4.042, 10.582, 3.005], [2.953, 3.27, 6.68], [0.764, 1.563, 6.195], [2.309, 8.05, 9.444], [10.673, 7.435, 7.326], [6.189, 3.755, 8.106], [2.693, 1.93, 2.099], [6.841, 9.204, 3.199], [10.542, 10.379, 6.834], [7.249, 8.141, 10.513], [1.47, 0.343, 3.978], [0.219, 1.904, 8.597], [6.466, 3.521, 2.465], [1.303, 7.883, 0.744], [7.038, 4.016, 10.716], [4.464, 7.478, 0.455], [0.172, 2.73, 3.67], [8.549, 10.47, 0.573], [9.405, 1.519, 5.52], [5.005, 9.679, 5.398], [10.13, 0.372, 3.024], [2.854, 8.262, 3.291], [0.519, 9.245, 4.645], [0.262, 4.341, 7.093], [7.928, 6.289, 8.551], [2.37, 3.039, 9.327], [0.711, 6.751, 3.628], [4.134, 4.774, 0.411], [7.44, 6.184, 1.464], [7.265, 1.314, 10.076], [1.991, 10.865, 8.831], [0.467, 4.166, 0.878], [8.929, 1.523, 8.148], [8.076, 6.429, 5.266], [0.222, 1.378, 11.047], [7.942, 8.776, 6.609], [5.468, 9.106, 8.656], [3.753, 10.359, 10.851], [6.302, 4.258, 5.376], [4.748, 2.074, 0.504], [8.764, 4.058, 7.324], [4.546, 2.144, 4.24], [9.711, 3.676, 9.823], [2.601, 4.45, 3.561], [10.003, 8.712, 2.226], [1.675, 10.425, 1.4], [4.305, 1.515, 8.387], [9.813, 6.355, 10.703], [2.698, 6.221, 6.534], [5.195, 6.766, 3.756], [3.174, 0.637, 6.164], [9.293, 4.657, 3.024], [10.999, 9.62, 10.038], [9.062, 2.479, 1.272], [3.748, 5.511, 8.998], [8.18, 10.027, 8.9], [1.024, 5.235, 9.489], [9.045, 10.008, 4.693]], "Y": [[4.571, 10.7, 7.404], [3.0, 6.372, 4.401], [0.818, 9.121, 7.841], [0.362, 4.718, 2.943], [6.46, 10.288, 10.504], [9.011, 4.655, 0.715], [5.729, 0.265, 4.116], [2.78, 9.974, 4.804], [4.542, 3.304, 9.85], [9.845, 8.044, 5.451], [6.982, 1.86, 1.061], [10.143, 5.715, 8.605], [0.637, 1.225, 1.958], [3.901, 7.497, 7.934], [9.717, 0.348, 9.967], [4.848, 8.541, 2.258], [9.48, 8.344, 0.065], [2.289, 2.28, 4.619], [4.252, 3.518, 2.237], [9.08, 2.446, 3.455], [7.123, 5.326, 3.44], [6.43, 8.116, 5.12], [5.12, 2.63, 6.372], [6.118, 6.174, 11.05], [2.575, 6.286, 10.897], [8.329, 11.002, 6.786]]}}, "structure_relaxed_by_dft": {"cubic_cell_side_angstrom": 11.168, "positions_angstrom": {"Hf": [[1.847, 9.626, 10.683], [8.553, 10.244, 2.677], [7.182, 5.281, 6.804], [10.889, 0.061, 4.95], [3.792, 0.384, 1.265], [0.857, 8.492, 2.613], [10.339, 2.602, 7.013], [7.271, 8.18, 8.399], [0.51, 3.208, 10.262], [7.835, 3.02, 9.082], [2.151, 4.743, 7.775], [2.163, 1.446, 7.876]], "O": [[5.8, 10.994, 1.268], [7.545, 0.848, 3.077], [2.806, 9.05, 6.839], [6.278, 0.693, 6.308], [5.91, 6.945, 7.059], [4.034, 10.57, 3.008], [2.956, 3.259, 6.673], [0.764, 1.559, 6.189], [2.303, 8.043, 9.439], [10.668, 7.423, 7.326], [6.188, 3.75, 8.088], [2.682, 1.938, 2.103], [6.833, 9.213, 3.209], [10.539, 10.365, 6.82], [7.237, 8.133, 10.505], [1.469, 0.35, 3.967], [0.226, 1.925, 8.584], [6.482, 3.531, 2.455], [1.313, 7.869, 0.747], [7.033, 4.004, 10.701], [4.461, 7.48, 0.445], [0.165, 2.733, 3.68], [8.531, 10.462, 0.575], [9.392, 1.527, 5.513], [4.996, 9.657, 5.407], [10.121, 0.376, 3.021], [2.848, 8.263, 3.279], [0.514, 9.251, 4.622], [0.267, 4.339, 7.074], [7.928, 6.281, 8.545], [2.375, 3.034, 9.325], [0.714, 6.752, 3.628], [4.143, 4.783, 0.411], [7.444, 6.194, 1.457], [7.242, 1.31, 10.062], [1.995, 10.858, 8.83], [0.442, 4.146, 0.881], [8.931, 1.52, 8.145], [8.077, 6.423, 5.275], [0.251, 1.357, 11.022], [7.938, 8.772, 6.603], [5.463, 9.103, 8.654], [3.747, 10.357, 10.847], [6.303, 4.259, 5.361], [4.737, 2.083, 0.516], [8.766, 4.057, 7.325], [4.553, 2.132, 4.221], [9.702, 3.664, 9.82], [2.603, 4.458, 3.555], [9.988, 8.703, 2.226], [1.652, 10.409, 1.41], [4.301, 1.521, 8.372], [9.808, 6.347, 10.689], [2.701, 6.212, 6.539], [5.192, 6.763, 3.75], [3.168, 0.633, 6.155], [9.287, 4.657, 3.018], [10.99, 9.61, 10.032], [9.075, 2.46, 1.256], [3.75, 5.497, 8.988], [8.18, 10.012, 8.905], [1.023, 5.217, 9.478], [9.035, 10.012, 4.691]], "Y": [[4.559, 10.696, 7.404], [2.985, 6.381, 4.407], [0.81, 9.108, 7.853], [0.365, 4.72, 2.943], [6.444, 10.277, 10.502], [9.011, 4.647, 0.711], [5.737, 0.244, 4.108], [2.773, 9.969, 4.804], [4.549, 3.298, 9.84], [9.841, 8.047, 5.452], [6.975, 1.865, 1.056], [10.138, 5.706, 8.591], [0.622, 1.242, 1.95], [3.895, 7.49, 7.942], [9.706, 0.346, 9.977], [4.842, 8.529, 2.26], [9.459, 8.332, 0.068], [2.29, 2.279, 4.607], [4.251, 3.528, 2.238], [9.062, 2.45, 3.452], [7.136, 5.337, 3.439], [6.424, 8.104, 5.123], [5.122, 2.621, 6.354], [6.109, 6.161, 11.041], [2.57, 6.278, 10.884], [8.327, 10.99, 6.785]]}}, "run_times": ["melt and quench on the learned potential PET-MAD-S 1.6 (with VASP's single points, to correct its pressure), 6 runs (96 to 101 atoms): 7,903 to 11,264 s each on 4 vCPUs (AMD EPYC).", "r²SCAN+rVV10 relaxation in VASP, 6 runs (96 to 101 atoms): 397 to 962 s each on 16 vCPUs (AMD EPYC).", "r²SCAN response to a field in VASP, 4 runs (96 to 101 atoms): 1,658 to 2,111 s each on 16 vCPUs (AMD EPYC).", "r²SCAN+rVV10 force constants in VASP, 4 runs (96 to 101 atoms): 628 to 853 s each on 16 vCPUs (AMD EPYC, Intel Xeon).", "r²SCAN+rVV10 elastic constants in VASP, 6 runs (96 to 101 atoms): 725 to 2,015 s each on 16 vCPUs (AMD EPYC, Intel Xeon).", "HSE06 levels in VASP, 4 runs (96 to 101 atoms): 309 to 547 s each on 16 vCPUs (AMD EPYC).", "r²SCAN optical spectrum in VASP, 4 runs (96 to 101 atoms): 574 to 829 s each on 16 vCPUs (AMD EPYC, Intel Xeon)."]}